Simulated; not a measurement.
{"formula": "SmH2I", "space_group": "R-3m", "property": "refractive index and optical absorption", "method": {"name": "r²SCAN+rVV10 by independent particles, moved to HSE06's gap, without excitons, local fields, phonons or spin–orbit coupling", "program": "our DFT code", "known_error": "We have no test with 4f electrons held in the core, and in our tests on 54 other crystals with direct gaps over 1.2 eV, it missed the refractive index measured below the gap by 3% on average."}, "notes": ["Local fields would lower the index and the absorption most for light polarised perpendicular to its layers. In our tests on four layered semiconductors, that index less the one within the layers was 0.2 to 0.6 too high, so a large birefringence may be half the real one, and a small one many times too small or of the wrong sign. If p, d or f levels of I form a band edge, spin–orbit coupling mixes them, which can shrink the spread between polarisations. The 4f electrons of Sm are held in the core, so every transition from or to them is missing, and the real crystal can absorb light below these onsets.", "The onsets share the error of HSE06's gap. In our tests on six semiconductors with 4f electrons in the core, HSE06's gap was narrower than the measured one, mostly an edge of absorption, by 0.35 eV on average and by up to 0.6.", "The remaining notes are on the crystal's structure and ground state.", "Sm is calculated as trivalent, with its 4f electrons held in the core, so their moment and levels are left out. Its PAW file is pslibrary's, regenerated with an added f projector that was set by agreement with VASP.", "Sm's empty 4f level may really lie below the conduction band, and narrow the gap.", "The gap in r²SCAN+rVV10 is typically 20 to 30% too narrow, by our tests.", "The ground state's values with spin–orbit coupling are our DFT code's without it, plus the changes that VASP finds in r²SCAN, since our DFT code can't add it with our PAW files that hold 4f electrons in the core."], "caution": "Some of these results are doubtful; see the notes after them.", "structure": {"cell": {"a": 3.932, "c": 33.446}, "sites": [["Sm", "6c", 0, 0, 0.118], ["H", "6c", 0, 0, 0.1865], ["H", "6c", 0, 0, 0.4562], ["I", "6c", 0, 0, 0.2808]], "relaxed_in": "r²SCAN+rVV10", "starting_structure": "a guess, made by putting other elements into another crystal's structure, and relaxing or resizing it with learned potentials"}, "values": {"refractive_index_at_long_wavelengths": 2.41, "electronic_permittivity": 5.8, "refractive_index_at_589_nm": 2.61, "refractive_index_at_589_nm_by_polarisation": {"across c": 2.67, "along c": 2.48}, "birefringence_at_long_wavelengths": 0.088, "birefringence_at_589_nm": 0.191, "abbe_number": null, "onset_of_direct_absorption_at_1_per_μm_eV": 2.64, "onset_above_band_gap_eV": 0.32, "onset_of_direct_absorption_at_10_per_μm_eV": 2.64, "direct_absorption_at_589_nm_per_μm": 0, "efficiency_of_an_ideal_solar_cell_0.5_μm_thick_by_direct_absorption_percent": 8.5}, "ground_state": {"method": "r²SCAN+rVV10", "program": "our DFT code", "energy_above_hull_meV_per_atom": 0, "magnetic_order_without_4f_moments": "none"}, "notes_on_the_results": {"notes": ["Every transition is moved up by 0.42 eV, which makes the least direct gap 2.64 eV, as in HSE06. The band gap in HSE06 is 2.32 eV, and without phonons nothing is absorbed between the two.", "The transition across r²SCAN+rVV10's least direct gap, at Γ, is allowed: its Kane energy 2|p|²/m is 9.95 eV, as a mean over polarisations (15 across c and 0.00 along c). That is summed over the 2 transitions within about 0.03 eV of the lowest.", "Some polarisation reaches 1 per μm at 2.64 eV, and at 2.76 eV all of them do, a spread of 0.12 eV. By axis, it is first reached at 2.64 eV across c and 2.76 eV along c.", "Up to 10 eV, the mean ε₂, smoothed by 0.1 eV, has peaks of 2.2 at 2.8 eV, 6.7 at 4.8 eV, 8.6 at 6.5 eV and 4.9 at 9.0 eV.", "The mean index rises by 0.4295 from 656 to 486 nm, for an Abbe number of 3.7, which doesn't count, since the crystal absorbs at or near those wavelengths.", "Sunlight (AM1.5G) offers 8.7 mA/cm² above the band gap of 2.32 eV, of which a film 500 nm thick on a mirror, with no reflection at its front, absorbs 4.6 by direct transitions. With only the radiative loss of a perfect absorber with that gap, a film's efficiency would be 8.5%. With so indirect a gap a real film also absorbs with a phonon's help, as silicon does, and could be far more efficient.", "Spin–orbit coupling, which is left out, narrows the least direct gap by an estimated 0.06 eV, and may move the onsets by as much."]}, "run_times": {"this_property": ["Our DFT code, HSE06 single point with band energies (8 atoms, 100 k-points, bands at 2 k-points): 80 s on 16 vCPUs (Intel Xeon).", "Our DFT code, r²SCAN+rVV10 single point with independent-particle optics (8 atoms, 98 k-points, 70 bands, k·p interpolation between the k-points): 36 s on 4 vCPUs (Intel Xeon).", "Our DFT code, r²SCAN+rVV10 single point with independent-particle optics (8 atoms, 98 k-points, 1 k-point for the optics, 24 empty bands): 19 s on 4 vCPUs (Intel Xeon).", "Together these used 25 vCPU-minutes."]}}